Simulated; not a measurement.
{"property": "binding energies and charge levels of a defect pair", "host": "monoclinic ZrO₂", "formula": "ZrO2", "space_group": "P2_1/c", "defect": "Hf on a site of Zr next to Si on a site of Zr", "symbol": "Hf_Zr–Si_Zr", "method": "The defects' values and the gaps are calculated by DFT, and not measured. The main ones are the hybrid HSE06's, with PBE0's and r²SCAN's beside them where those were obtained. The program is the DFT code, a plane-wave PAW code, at 420 eV, with one mean-value k-point in each supercell. In every functional the cell is held at r²SCAN's lattice, and the host's sites and the distances between them are r²SCAN's. At each charge r²SCAN relaxed many starts in the small cell (sites, bonds made or broken, spins and random moves), and the best of those in the main cell. HSE06 then relaxed the best few at the charges that might be stable, with further starts where a carrier might settle on one atom. PBE0, whose gap is wider, relaxed HSE06's lowest states again. Charged cells have Kumagai and Oba's correction (Phys. Rev. B 89, 195205), by our own code, with the static permittivity. Band edges are the perfect crystal's in the same functional, a hybrid's from a coarse mesh plus r²SCAN's change to a fine one, and they aren't shifted to the measured gap. As a check of the size, r²SCAN's lowest structures were relaxed again in the large cell. There is no spin–orbit coupling, dispersion term or vibrational energy. Each run's spin is collinear and fixed. Open shells with no net spin were tried only on dangling bonds in a covalent crystal, or where some moments had turned over by themselves. Holes on separate anions were mostly tried only with parallel spins, so their net spin is undecided.", "known_error": "Against 60 measured levels of pairs, most of them in Si and none a deep one in an oxide, this method's HSE06 missed by 0.09 eV on average and by at most 0.42, so close levels or spins may be in the wrong order, and 14 of the 60 came out metastable or at or beyond a band's edge. Against 18 measured binding energies HSE06 missed by 0.21 eV on average and by at most 0.74, nearly always binding too strongly. Other functionals' values weren't checked against measurements. Levels in wide-gap oxides and nitrides are probably less sure, since they move with the share of exact exchange. The large cell moved about 95% of r²SCAN's levels and bindings by 0.09 eV or less, though it tends to move a layered host's further. Searching 61 defects again, with three times the random moves, found a lower state in HSE06 for 5 of them, by 0.2 to 0.5 eV, and at 7 of 183 stable charges.", "definitions": "The two parts are nearest neighbours of their kinds of site, and an interstitial lies beside its partner or on an atom beside it. A binding energy is the separate parts' energy less the pair's, so it's positive where they attract. At a fixed charge the parts share it in the cheapest way that their counted states allow, which may leave a hole (h⁺) or an electron (e⁻) to the crystal. At a given Fermi level each has its own stable charge, and electrons come and go at that level. A neutral defect is the lowest of its neutral state and its charged ones with their carriers given to the crystal, at the band's edge or self-trapped. Each charge has the lowest sites, shape and spin that were found for it, so a level may join states on unlike sites. Levels are thermodynamic. Stable charges, structures and unlabelled values are HSE06's. A level at or just beyond an edge is of a localised state, and may lie inside the real gap, above all where HSE06's is too narrow. Another functional's values are for the same charges, from its own valence band, and may lie outside its own gap. They're left out where no such state was obtained in it, or its lowest isn't counted. A state isn't counted if a carrier has over 30% of its weight spread on the far half of the atoms, so shallow, hydrogen-like levels are missing, and such a donor or acceptor shows as charged across the gap. Nor is one in which the host breaks down at an extreme charge, by joining its anions with more holes than the parts bring or by further atoms leaving their sites, though most that have a milder charge's shape do count, as do most pairs with v_O at +2. Such states weren't searched in full. A state's energy is its cell's less the perfect cell's, with its electrons exchanged at the valence band's top and no reservoir for its atoms. Its nearest atoms are in Å from its middle. An atom's moment is the spin in its share of the cell, which can be a neighbour's dangling bond's. A small v is a vacancy.", "notes_with_values_in_HSE06_unless_they_name_another_method": ["Some of these results are doubtful; see the notes after them."], "band_gap_eV": {"HSE06": 5.21, "PBE0": 5.97, "r2SCAN": 4.16}, "binding_energies": {"at_fixed_charge": [{"reaction": "Hf_Zr(0) + Si_Zr(+1) → Hf_Zr–Si_Zr(+1)", "binding_eV": {"HSE06": -0.04, "PBE0": -0.05, "r2SCAN": 0.02, "r2SCAN_in_the_large_cell": 0.01}}, {"reaction": "Hf_Zr(0) + Si_Zr(0) → Hf_Zr–Si_Zr(0)", "binding_eV": {"HSE06": -0.01, "PBE0": 0.0, "r2SCAN": 0.02, "r2SCAN_in_the_large_cell": 0.02}}, {"reaction": "Hf_Zr(0) + Si_Zr(-1) → Hf_Zr–Si_Zr(-1)", "binding_eV": {"HSE06": 0.02, "PBE0": 0.02, "r2SCAN": 0.02, "r2SCAN_in_the_large_cell": 0.01}}, {"reaction": "Hf_Zr(0) + Si_Zr(-2) → Hf_Zr–Si_Zr(-2)", "binding_eV": {"HSE06": 0.02, "PBE0": 0.02, "r2SCAN": 0.02, "r2SCAN_in_the_large_cell": 0.0}}], "by_fermi_level_in_HSE06": [{"fermi_level": "the host's own trapped hole's", "reaction": "Hf_Zr(0) + Si_Zr(+1) → Hf_Zr–Si_Zr(+1)", "binding_eV": {"HSE06": -0.04}}, {"fermi_level": "mid-gap", "reaction": "Hf_Zr(0) + Si_Zr(0) → Hf_Zr–Si_Zr(0)", "binding_eV": {"HSE06": -0.01}}, {"fermi_level": "the conduction band's bottom", "reaction": "Hf_Zr(0) + Si_Zr(-2) → Hf_Zr–Si_Zr(-2)", "binding_eV": {"HSE06": 0.02}}], "between_neutral_defects_in_HSE06": {"binding_eV": {"HSE06": -0.01}, "with_their_carriers_in_the_crystal": []}}, "stable_charges_in_HSE06": [1, 0, -1, -2], "charge_transition_levels": [{"transition": "(+1/0)", "above_valence_band_eV": {"HSE06": 0.72, "PBE0": 1.11, "r2SCAN": 0.14, "r2SCAN_in_the_large_cell": 0.13}, "below_conduction_band_in_HSE06_eV": 4.49}, {"transition": "(0/-1)", "above_valence_band_eV": {"HSE06": 4.71, "PBE0": 5.09, "r2SCAN": 3.94, "r2SCAN_in_the_large_cell": 4.0}, "below_conduction_band_in_HSE06_eV": 0.5}, {"transition": "(-1/-2)", "above_valence_band_eV": {"HSE06": 4.83, "PBE0": 5.23, "r2SCAN": 4.2, "r2SCAN_in_the_large_cell": 4.2}, "below_conduction_band_in_HSE06_eV": 0.38}], "parts_alone": {"Hf_Zr": {"stable_charges_in_HSE06": [0], "charge_transition_levels": []}, "Si_Zr": {"stable_charges_in_HSE06": [1, 0, -1, -2], "charge_transition_levels": [{"transition": "(+1/0)", "above_valence_band_eV": {"HSE06": 0.76, "PBE0": 1.15, "r2SCAN": 0.15, "r2SCAN_in_the_large_cell": 0.14}, "below_conduction_band_in_HSE06_eV": 4.45}, {"transition": "(0/-1)", "above_valence_band_eV": {"HSE06": 4.74, "PBE0": 5.12, "r2SCAN": 3.94, "r2SCAN_in_the_large_cell": 3.98}, "below_conduction_band_in_HSE06_eV": 0.47}, {"transition": "(-1/-2)", "above_valence_band_eV": {"HSE06": 4.83, "PBE0": 5.23, "r2SCAN": 4.2, "r2SCAN_in_the_large_cell": 4.2}, "below_conduction_band_in_HSE06_eV": 0.38}]}}, "states": [{"method": "HSE06", "charge": 1, "stable_for_fermi_levels_eV": [0.0, 0.72], "net_spin_μB": 1, "structure": "One Si lies 0.61 Å from a 7-fold site of Zr, with 4 O at 1.64 to 1.68 Å. One Hf lies on a 7-fold site of Zr, with 7 O at 2.05 to 2.26 Å. Those two atoms are 3.63 Å apart. Of the host's other atoms, these have drawn apart: Zr–O from 2.27 to 3.15 Å. Its largest moments, in μB, are 0.57 on O and 0.38 on O.", "energy_eV": {"HSE06": -7982.129}, "of_which_Kumagai_Oba_correction_eV": 0.003, "nearest_atoms": ["Si 1.18 1.36 -0.23", "Hf -1.18 -1.36 0.23", "O -0.01 0.25 -0.44", "O 0.63 2.70 0.53", "O 2.31 0.61 0.75", "O 1.12 1.87 -1.83", "O 0.57 -2.39 0.50", "O -1.82 -2.81 -1.19", "O -2.71 -0.20 1.18", "O -0.39 -0.66 2.11", "O -2.23 -2.87 1.43", "O -2.22 -0.28 -1.46", "O 3.07 2.48 1.55", "O 3.53 2.55 -1.33", "O 3.04 -0.41 -1.56", "Zr -0.73 0.83 -2.45"], "next_state_found": {"method": "HSE06", "higher_by_eV": {"HSE06": 0.03}, "net_spin_μB": 1, "structure": "One Si lies 0.82 Å from a 7-fold site of Zr, with 4 O at 1.63 to 1.69 Å. One Hf lies on a 7-fold site of Zr, with 7 O at 2.04 to 2.29 Å. Those two atoms are 3.53 Å apart. Its largest moments, in μB, are 0.62 on O and 0.35 on O."}}, {"method": "HSE06", "charge": 0, "stable_for_fermi_levels_eV": [0.72, 4.71], "net_spin_μB": 0, "structure": "One Si lies 0.78 Å from a 7-fold site of Zr, with 4 O at 1.63 to 1.70 Å. One Hf lies on a 7-fold site of Zr, with 7 O at 2.04 to 2.29 Å. Those two atoms are 3.53 Å apart.", "energy_eV": {"HSE06": -7981.411}, "of_which_Kumagai_Oba_correction_eV": 0, "nearest_atoms": ["Si -0.05 -0.86 -1.54", "Hf 0.05 0.86 1.54", "O -0.67 0.18 -0.44", "O -1.02 -2.20 -1.48", "O -0.56 -0.38 -3.05", "O 1.54 -0.36 -1.89", "O -1.19 -0.60 2.25", "O 1.69 -0.09 0.75", "O -1.68 1.99 1.15", "O 0.69 2.36 2.90", "O 1.11 -0.17 3.23", "O 1.10 2.46 0.29", "O 1.68 -3.01 -2.43", "Zr -2.10 -1.75 -3.41"], "next_state_found": {"method": "HSE06", "higher_by_eV": {"HSE06": 0.03}, "net_spin_μB": 0, "structure": "One Si lies 0.56 Å from a 7-fold site of Zr, with 4 O at 1.64 to 1.71 Å. One Hf lies on a 7-fold site of Zr, with 7 O at 2.05 to 2.28 Å. Those two atoms are 3.57 Å apart."}}, {"method": "HSE06", "charge": -1, "stable_for_fermi_levels_eV": [4.71, 4.83], "net_spin_μB": 1, "structure": "One Hf lies on a 7-fold site of Zr, with 7 O at 2.04 to 2.26 Å. One Si lies 0.66 Å from a 7-fold site of Zr, with 3 O at 1.66 to 1.69 Å. Those two atoms are 3.45 Å apart. Its largest moments, in μB, are 0.61 on Si.", "energy_eV": {"HSE06": -7976.699}, "of_which_Kumagai_Oba_correction_eV": 0.116, "nearest_atoms": ["Hf -1.17 1.23 0.31", "Si 1.17 -1.23 -0.31", "O 0.56 0.03 0.58", "O -0.01 -2.40 -0.39", "O 0.96 -0.70 -1.90", "O 0.06 2.68 -0.43", "O -2.70 2.32 1.28", "O -0.36 1.86 2.16", "O -1.82 -0.27 -1.10", "O -2.27 2.25 -1.33", "O -2.24 -0.35 1.53", "O 3.47 -0.17 -1.25", "O 2.99 -3.09 -1.41", "O 2.53 -3.02 1.43", "O 3.01 -0.23 1.67", "Zr -0.78 -1.88 -2.38"], "next_state_found": {"method": "HSE06", "higher_by_eV": {"HSE06": 0.42}, "net_spin_μB": 1, "structure": "One Si lies 0.80 Å from a 7-fold site of Zr, with 4 O at 1.63 to 1.70 Å. One Hf lies on a 7-fold site of Zr, with 7 O at 2.03 to 2.27 Å. Those two atoms are 3.38 Å apart. Its largest moments, in μB, are 0.21 on Zr."}}, {"method": "HSE06", "charge": -2, "stable_for_fermi_levels_eV": [4.83, 5.21], "net_spin_μB": 0, "structure": "One Hf lies on a 7-fold site of Zr, with 7 O at 2.04 to 2.29 Å. One Si lies 0.52 Å from a 7-fold site of Zr, with 3 O at 1.76 to 1.82 Å. Those two atoms are 2.99 Å apart.", "energy_eV": {"HSE06": -7971.87}, "of_which_Kumagai_Oba_correction_eV": 0.409, "nearest_atoms": ["Hf 1.02 -0.29 1.05", "Si -1.02 0.29 -1.05", "O -0.26 1.64 -1.89", "O 0.38 -0.79 -0.90", "O -0.67 0.90 0.62", "O -0.23 -1.75 1.74", "O 1.66 1.19 2.43", "O 2.57 -1.41 0.09", "O 2.10 -1.34 2.69", "O 2.12 1.30 -0.18", "O -3.29 1.44 0.02", "O -2.32 -1.52 -2.79", "O -2.80 -1.57 0.15", "O -2.79 1.37 -3.02"], "next_state_found": {"method": "HSE06", "higher_by_eV": {"HSE06": 0.03}, "net_spin_μB": 0, "structure": "One Hf lies on a 7-fold site of Zr, with 7 O at 2.07 to 2.30 Å. One Si lies 0.52 Å from a 7-fold site of Zr, with 3 O at 1.76 to 1.82 Å. Those two atoms are 3.80 Å apart."}}, {"method": "HSE06", "charge": -3, "stable_for_fermi_levels_eV": null, "net_spin_μB": 1, "structure": "One Si lies between the sites, with 2 O at 1.66 to 1.67 Å and 2 Zr at 2.74 to 2.88 Å. One Hf lies on a 7-fold site of Zr, with 7 O at 1.96 to 2.29 Å. A 7-fold site of Zr is empty, 1.73 Å from the Si and 3.42 Å from the Hf. Those two atoms are 4.67 Å apart. Its largest moments, in μB, are 0.30 on Si, 0.15 on Zr and 0.12 on Zr.", "energy_eV": {"HSE06": -7965.635}, "of_which_Kumagai_Oba_correction_eV": 0.843}, {"method": "HSE06", "charge": -4, "stable_for_fermi_levels_eV": null, "net_spin_μB": 0, "structure": "One Si lies between the sites, with 2 O at 1.70 Å and 2 Zr at 2.69 to 2.76 Å. One Hf lies on a 7-fold site of Zr, with 7 O at 1.96 to 2.28 Å. A 7-fold site of Zr is empty, 1.78 Å from the Si and 3.43 Å from the Hf. Those two atoms are 4.74 Å apart.", "energy_eV": {"HSE06": -7960.47}, "of_which_Kumagai_Oba_correction_eV": 1.389}], "search": {"charges_tried": [-4, -3, -2, -1, 0, 1], "r2SCAN_relaxations_in_the_small_cell": 381, "r2SCAN_relaxations_in_the_main_cell": 46, "HSE06_relaxations": 30}, "host_crystal": {"lattice": "relaxed in r²SCAN", "primitive_cell_Å": ["5.1540 0.0000 -0.0098", "0.0000 5.2256 0.0000", "-0.8618 0.0000 5.2606"], "atoms_Å": ["Zr 0.9036 0.2201 1.5249", "Zr 3.3885 5.0055 3.7259", "Zr 3.8195 2.8328 1.0956", "Zr 0.4727 2.3927 4.1552", "O -0.1904 3.8812 2.7459", "O 4.4826 1.3444 2.5049", "O 4.0516 1.2684 5.1352", "O 0.2405 3.9572 0.1156", "O 1.6574 0.8734 3.4432", "O 2.6348 4.3522 1.8076", "O 2.2039 3.4861 4.4379", "O 2.0883 1.7394 0.8129"], "static_permittivity_in_r2SCAN_xx_yy_zz": [22.5, 21.0, 16.8], "supercells": {"small": {"atoms": 72, "nearest_image_Å": 9.6}, "main": {"atoms": 144, "nearest_image_Å": 12.5, "matrix": [[-1, -2, -1], [1, -2, 1], [-2, 1, 1]], "k_point": [0.23, -0.23, 0.208]}, "large": {"atoms": 288, "nearest_image_Å": 16}}}, "notes_on_the_results": {"notes_with_values_in_HSE06_unless_they_name_another_method": ["Hf_Zr–Si_Zr(-2) has more electrons than such parts usually hold, near the conduction band, so some may be the host's own.", "Si_Zr(-2) has more electrons than such parts usually hold, near the conduction band, so some may be the host's own.", "In HSE06 the host traps a hole by itself, 0.17 eV from the band's edge, so a further one that a defect holds no more than 0.05 eV deeper isn't counted."]}, "run_times": ["search of many r²SCAN relaxations, four at a time, in the small cell, 8 runs (72 atoms): 898 to 2,107 s each on 16 vCPUs (AMD EPYC, Intel Xeon).", "r²SCAN relaxation, in the main cell, 48 runs: 39 to 313 s each on 8 vCPUs (AMD EPYC).", "HSE06 band edges, in the primitive cell (12 atoms): 15 s on 32 vCPUs (AMD EPYC).", "r²SCAN band edges, in the primitive cell, 2 runs (12 atoms): 4 to 33 s each on 32 vCPUs (AMD EPYC).", "HSE06 relaxation, in the main cell, 31 runs: 6 to 24 s each on one H100.", "r²SCAN relaxation, in the large cell, 5 runs: 4 to 12 s each on one H100.", "PBE0 relaxation, in the main cell, 5 runs: 6 to 10 s each on one H100.", "PBE0 band edges, in the primitive cell (12 atoms): 13 s on 32 vCPUs (AMD EPYC)."]}